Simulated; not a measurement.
{"formula": "C4H16I4N2O2Pb", "space_group": "P2_1/c", "property": "band gap under pressure", "method": {"name": "r²SCAN+rVV10, from cells of slightly less and more volume with the shape and atoms relaxed, at 0 K", "program": "dft", "known_error": "In our tests of r²SCAN on nine mostly stiff crystals without moments, the gap's dE/d ln V was on average 1.0 eV from the measured one and its dE/dP 7 meV per GPa, though a soft crystal's error per GPa can be many times that."}, "notes": ["Its molecules, chains or layers are only weakly bound to one another, so the modulus, and any slope per GPa, is rough.", "The slopes leave out spin–orbit coupling, which can change them.", "The remaining notes are on the crystal's structure and ground state.", "The gap in r²SCAN+rVV10 is typically 20 to 30% too narrow, by our tests.", "With spin–orbit coupling a gap in r²SCAN+rVV10 is usually too narrow, so it needn't be nearer the real one than the gap without."], "caution": "The crystal's structure or ground state is in some doubt; see the notes after the results.", "structure": {"cell": {"a": 10.097, "b": 8.972, "c": 8.88, "beta": 100.34}, "sites": [["N", "4e", 0.2829, 0.0763, 0.4768], ["H", "4e", 0.2064, 0.0097, 0.4215], ["H", "4e", 0.2507, 0.1854, 0.4734], ["H", "4e", 0.2497, 0.0579, 0.7033], ["H", "4e", 0.2617, 0.6973, 0.1034], ["H", "4e", 0.3624, 0.0737, 0.4187], ["H", "4e", 0.3881, 0.6671, 0.2667], ["H", "4e", 0.4189, 0.0928, 0.6832], ["H", "4e", 0.4555, 0.7241, 0.5426], ["Pb", "2a", 0, 0, 0], ["C", "4e", 0.3283, 0.029, 0.639], ["C", "4e", 0.3543, 0.6359, 0.1468], ["O", "4e", 0.4543, 0.6685, 0.0565], ["I", "4e", 0.0237, 0.6998, 0.8058], ["I", "4e", 0.3188, 0.0415, 0.0733]], "relaxed_in": "r²SCAN+rVV10", "starting_structure": "a measured one from the Crystallography Open Database"}, "values": {"gap_slope_with_pressure_meV_per_GPa": -73.2, "gap_slope_with_log_volume_eV": 1.28, "least_direct_gap_slope_with_log_volume_eV": 1.28, "hydrostatic_bulk_modulus_GPa": 17.4}, "ground_state": {"method": "r²SCAN+rVV10", "program": "dft", "energy_above_hull_meV_per_atom": 86, "band_gap_eV": 2.28, "band_gap_with_spin_orbit_eV": 1.39, "magnetic_order": "none"}, "notes_on_the_results": {"notes": ["With 2% less and more volume (steps of 0.02 in ln V), and the shape and atoms relaxed, the pressure changes by +0.37 and −0.33 GPa, which is a bulk modulus of 17.4 GPa. Each 1% of volume changes a by 0.39%, b by 0.21% and c by 0.42%, and the angles too.", "The r²SCAN+rVV10 gap changes by −27 meV when squeezed and by +24 meV when stretched, so dE/d ln V is 1.28 eV and dE/dP is −73.2 meV per GPa.", "The gap stays direct, so the least direct gap has nearly the same slope.", "The remaining notes are on the crystal's structure and ground state.", "The ground state's band edges weren't searched for again with spin–orbit coupling, so its gap with that may be too wide."]}, "run_times": {"this_property": ["r²SCAN+rVV10 relaxation in a fixed cell, 7 runs (58 atoms, 54 k-points): from 28 s (4 steps) to 2.3 min (9 steps) on 16 vCPUs, summing to 9.5 min.", "r²SCAN+rVV10 single point with band energies, 3 runs (58 atoms, 18 k-points, bands at 23 k-points): 23 to 38 s each on 16 vCPUs (Intel Xeon), summing to 93 s.", "Together these used 2.9 vCPU-hours."]}}